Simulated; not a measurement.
{"subject": "2H-WS₂ with Cl on 1.56% of the S sites (5.7×10²⁰ cm⁻³)", "series": ["Dopants on 1.56% of the S sites of 2H-WS₂ (5.7×10²⁰ cm⁻³)", "Cl on S in 2H-WS₂"], "host": {"name": "2H-WS₂", "space_group": "P6_3/mmc", "conventional_vectors_ang": {"a": [3.17, 0.0, 0.0], "b": [-1.585, 2.746, 0.0], "c": [0.0, 0.0, 12.494]}, "about": "Its lattice was relaxed beforehand in our DFT code, with r²SCAN+rVV10. It's the bulk layered crystal, and not a monolayer. Where the cell has several layers, only one holds a dopant.", "conduction_edge_at": "0.53 of the way from Γ to K", "valence_edge_at": "Γ"}, "cell": {"about": "One neutral dopant in a periodic cell with the undoped lattice, so the dopants form an ordered array, all of them substitutional, with no pairs, clusters or compensating defects. It doesn't show whether so much can be dissolved, or how much of it would be active in a real sample. In particular, one neutral dopant can't form a negative DX centre by taking another's electron.", "formula": "W32S63Cl", "nearest_dopants_apart_ang": 12.5, "vectors_ang": [[0.0, 0.0, 12.494], [6.341, 10.983, 0.0], [-6.341, 10.983, 0.0]]}, "structure": {"method": "r²SCAN+rVV10 in VASP 6.6.1 (our patched build), on a k-mesh of 3×3×3, through Γ, with our own optimiser. PBEsol first relaxed 6 starts with no symmetry in a cell of 72 atoms: the dopant on its site, with its neighbours moved out or in, with a bond broken in either of two ways, and shaken. r²SCAN+rVV10 then relaxed the lowest few there, each with the symmetry that it nearly had, and the best once more with no symmetry and a bond stretched. The lowest, and up to three others that might be lower at this concentration, were then relaxed in this cell. A form with less symmetry is taken only if it's lower by about 0.03 eV. In r²SCAN+rVV10, a dopant whose valence differs from the replaced atom's began with a moment, and unless one is given lost it, or was lower without it. A hybrid's own relaxation, which wasn't run, might trap a carrier that this leaves free.", "site": "S site, beside 3 W", "point_group": "m", "keeps_the_site's_symmetry": false, "dopant's_move_ang": 0.27, "bonds_ang": ["W 2.488", "W 2.488", "W 2.797"], "moment_bohr_magnetons": 1.0, "the_replaced_atom's_bonds_ang": ["W 2.409", "W 2.409", "W 2.409"], "atoms_near_the_dopant_ang": ["Cl 0.000 0.000 0.000", "W 0.135 1.761 1.751", "W -1.458 -0.998 1.751", "W 1.792 -1.035 1.882", "S -1.457 2.686 0.205", "S -3.054 -0.081 0.205", "S 1.741 2.666 0.208", "S -1.438 -2.841 0.208", "S 0.142 -0.082 3.298", "S 1.737 -2.805 0.244", "S 3.297 -0.102 0.244", "S 0.144 1.750 -2.906", "S -1.444 -1.000 -2.906", "S 1.729 -0.998 -2.903", "W -3.021 1.744 1.776", "W 3.307 1.736 1.791", "W 0.150 -3.732 1.791"], "other_forms": [{"energy_over_it_eV": 0.04, "site": "S site, beside 3 W", "point_group": "3m", "keeps_the_site's_symmetry": true, "dopant's_move_ang": 0.11, "bonds_ang": ["W 2.509", "W 2.509", "W 2.509"]}], "notes": ["Another site or form lies close, and the other methods might prefer it."]}, "lattice_strain": {"method": "r²SCAN+rVV10 in VASP 6.6.1 (our patched build): the doped cell's stress, less the undoped cell's and corrected for the plane waves' cutoff and the forces left on its atoms, over the host's stiffness. This is the strain that would free the cell, to first order, averaged over the dopant's orientations. It includes the free carriers' own effect. The bands below are at the undoped lattice, and the gap's further change is the undoped host's under this strain, in r²SCAN+rVV10.", "known_error": "Against measured lattices, for 17 dopants in Si, Ge, diamond, GaAs, GaSb and two oxides, the median error in the strain over the dopants' density was 0.25 Å³, or 9%, with every sign right, which passed our check. In those oxides, Nb's in SrTiO₃ was 1% too large, and Sn's in In₂O₃ 37% too small. It has no layered host.", "mean_linear_strain_percent": 0.052, "by_axis_percent": {"across c": 0.023, "along c": 0.112}, "linear_strain_over_the_dopants'_density_ang3": 0.91, "gap's_further_change_eV": 0.006}, "bands": {"method": "Each method is a self-consistent run in VASP 6.6.1 (our patched build) on the structure above, with a Gaussian smearing of 0.08 eV and no spin–orbit coupling. Our own script unfolds its orbitals by projecting them on the host's Bloch states. A doped cell's band edge is where most of the weight of the host's edge state has gone, so the dopant's own states may lie in the gap beyond it. Where the dopant splits degenerate states, an edge or valley is the mean of those that fold onto one k-point of the cell. Changes are from the same cell with no dopant, and an edge's own shift is against the mean potential at the cores of the host's atoms beyond the dopant's neighbours. A share on an atom is that of the weight within all the atoms' spheres. Carriers count as free where over half of their orbital (or 35%, if that gives a whole number of them) lies on the host's few states nearest the edge, or nearly all on its nearest dozen, and the edge itself holds some. Two filled orbitals that share one such state evenly count as one. The plane waves reach 330 eV, with the PAW files Cl_GW, S_GW and W_sv. The array folds host states near the conduction edge onto each other, and the dopant's self-consistent potential mixes them. The scattering potential is the root-mean-square matrix element between those that first become nearly level, about 0.01 eV from the edge and 1.14 Å⁻¹ apart, times the cell's volume. Where a second band is nearly level at the same wavevector, the mean includes the element with it too, which may be zero by symmetry. In the Born approximation the rate of scattering between them goes as its square. It isn't a mobility, and says nothing of scattering between other states. It's left out where the dopant mixes them strongly with further levels. Levels are from the doped cell's valence edge, and their ranges are over the k-points that were run. The dopant's own are the states with over a quarter of their weight on it, within the energies that were looked at.", "known_error": "Which of a dopant's carriers are bound, and its own levels, weren't checked against measurements, and one dopant in a cell can't be a mixture of charge states. Mo on 6.25% of In₂O₃'s In sites has no free electrons here in HSE06, though measured Mo-doped films have 2 to 5×10²⁰ cm⁻³. In our tests on F in ZnO and Al in Si, a cutoff of 620 eV with finer grids moved the meta-GGAs' change of gap, Fermi level and mass by at most 1%. For Al in 54 atoms of Si, a finer k-mesh moved HSE06's by 3%, 1% and under 1%. The array's shape matters. For 147 dopants in two shapes of cell, scaled to one concentration, r²SCAN's change of gap differed by a median of 0.012 eV (28% of it), and for one in ten by over 0.04 eV, or more than its own size. ", "r²SCAN, a meta-GGA": {"k_mesh": "3×3×3, through Γ", "spin": "It was started with a moment, and the array's moments are all parallel. An edge's level is the two spins' mean.", "outcome": "It gives no free carriers.", "moment_bohr_magnetons": {"cell": 1.0, "in_the_dopant's_sphere": 0.08, "in_its_neighbours'": 0.66}, "undoped_gap_eV": 1.149, "gap_change_eV": -0.02, "conduction_edge": {"shift_eV": -0.033, "weight_kept_percent": 85, "on_the_dopant_percent": 1.5, "minority_spin_over_majority_eV": -0.013}, "valence_edge": {"shift_eV": -0.013, "weight_kept_percent": 99, "on_the_dopant_percent": 0.2, "minority_spin_over_majority_eV": 0.015}, "gap_between_the_cell's_filled_and_empty_bands_at_the_k_points_run_eV": 0.302, "next_valleys": [{"band": "conduction", "at": "0.25 of the way from K to H", "from_the_edge_when_undoped_eV": 0.168, "change_eV": 0.036}], "conduction_band_at_the_level_that_one_electron_for_each_dopant_would_reach": {"slope_over_the_undoped_band's": 0.88, "at_each_pair_of_k_points": [0.78, 0.89, 0.89, 0.9], "with_only_the_seven_nearest_put_down_to_the_array": 0.83, "with_the_array's_own_slowing": 0.82, "weight_kept_percent": 90, "on_the_dopant_percent": 1.6, "mostly_in_its_shell": "p", "on_the_replaced_atom_when_undoped_percent": 0.3}, "impurity_bands_in_the_gap": [{"spin": "majority", "mean_eV": 0.76, "range_eV": [0.71, 0.79], "filled_percent": 100, "on_the_dopant_percent": 11, "on_its_neighbours_percent": 59, "can_hold_electrons": 1}], "energies_looked_at_eV": [-1.2, 2.6], "notes": ["The cell's own gap is narrower than that between these edges, since other states lie between them."]}, "TASK, a meta-GGA made for band gaps": {"k_mesh": "3×3×3, through Γ", "spin": "It was started with a moment, and the array's moments are all parallel. An edge's level is the two spins' mean.", "outcome": "It gives no free carriers.", "moment_bohr_magnetons": {"cell": 1.0, "in_the_dopant's_sphere": 0.07, "in_its_neighbours'": 0.79}, "undoped_gap_eV": 1.374, "gap_change_eV": -0.031, "conduction_edge": {"shift_eV": -0.044, "weight_kept_percent": 72, "on_the_dopant_percent": 1.7, "split_in_the_majority_spin_between": [{"shift_eV": -0.047, "weight_percent": 70}, {"shift_eV": 0.041, "weight_percent": 18}], "minority_spin_over_majority_eV": -0.001}, "valence_edge": {"shift_eV": -0.013, "weight_kept_percent": 99, "on_the_dopant_percent": 0.2, "minority_spin_over_majority_eV": 0.019}, "gap_between_the_cell's_filled_and_empty_bands_at_the_k_points_run_eV": 0.466, "next_valleys": [{"band": "conduction", "at": "0.25 of the way from K to H", "from_the_edge_when_undoped_eV": 0.022, "change_eV": 0.055}], "impurity_bands_in_the_gap": [{"spin": "majority", "mean_eV": 0.82, "range_eV": [0.78, 0.84], "filled_percent": 100, "on_the_dopant_percent": 11, "on_its_neighbours_percent": 60, "can_hold_electrons": 1}], "energies_looked_at_eV": [-1.1, 2.7], "notes": ["The cell's own gap is narrower than that between these edges, since other states lie between them."]}, "LAK, a meta-GGA made for gaps and bonding": {"k_mesh": "3×3×3, through Γ", "spin": "It was started with a moment, and the array's moments are all parallel. An edge's level is the two spins' mean.", "outcome": "It gives no free carriers.", "moment_bohr_magnetons": {"cell": 1.0, "in_the_dopant's_sphere": 0.08, "in_its_neighbours'": 0.79}, "undoped_gap_eV": 1.193, "gap_change_eV": -0.018, "conduction_edge": {"shift_eV": -0.032, "weight_kept_percent": 87, "on_the_dopant_percent": 1.3, "minority_spin_over_majority_eV": -0.003}, "valence_edge": {"shift_eV": -0.014, "weight_kept_percent": 99, "on_the_dopant_percent": 0.2, "minority_spin_over_majority_eV": 0.02}, "gap_between_the_cell's_filled_and_empty_bands_at_the_k_points_run_eV": 0.496, "next_valleys": [{"band": "conduction", "at": "0.25 of the way from K to H", "from_the_edge_when_undoped_eV": 0.163, "change_eV": 0.035}], "conduction_band_at_the_level_that_one_electron_for_each_dopant_would_reach": {"slope_over_the_undoped_band's": 0.91, "at_each_pair_of_k_points": [0.77, 0.93, 0.92, 0.93], "with_only_the_seven_nearest_put_down_to_the_array": 0.9, "with_the_array's_own_slowing": 0.9, "weight_kept_percent": 92, "on_the_dopant_percent": 1.2, "mostly_in_its_shell": "p", "on_the_replaced_atom_when_undoped_percent": 0.3}, "scattering_potential_for_electrons_eV_ang3": 57.0, "impurity_bands_in_the_gap": [{"spin": "majority", "mean_eV": 0.62, "range_eV": [0.58, 0.65], "filled_percent": 100, "on_the_dopant_percent": 11, "on_its_neighbours_percent": 60, "can_hold_electrons": 1}], "energies_looked_at_eV": [-1.1, 2.6], "notes": ["The cell's own gap is narrower than that between these edges, since other states lie between them."]}, "no_result": {"HSE06": "It wasn't run in this cell."}, "agreement": "The methods agree on the number of free carriers. At the undoped lattice the gap narrows in r²SCAN, TASK and LAK."}, "run_times": ["PBEsol relaxation of a doped cell in VASP, 6 runs (72 atoms): 405 to 1,225 s each on 8 vCPUs (AMD EPYC, Intel Xeon).", "r²SCAN+rVV10 relaxation of a doped cell in VASP, 6 runs (72 to 96 atoms): 1,292 to 4,065 s each on 32 vCPUs (AMD EPYC).", "r²SCAN bands of the doped cell in VASP (96 atoms): 2,424 s on 32 vCPUs (Intel Xeon).", "r²SCAN bands of the undoped cell in VASP (96 atoms): 1,531 s on 32 vCPUs (AMD EPYC).", "TASK bands of the doped cell in VASP (96 atoms): 3,351 s on 32 vCPUs (AMD EPYC).", "TASK bands of the undoped cell in VASP (96 atoms): 1,222 s on 32 vCPUs (Intel Xeon).", "LAK bands of the doped cell in VASP (96 atoms): 2,420 s on 32 vCPUs (Intel Xeon).", "LAK bands of the undoped cell in VASP (96 atoms): 1,090 s on 32 vCPUs (Intel Xeon).", "r²SCAN+rVV10 stress of the doped cell in VASP (96 atoms): 3,296 s on 32 vCPUs (Intel Xeon).", "r²SCAN+rVV10 stress of the undoped cell in VASP (96 atoms): 1,351 s on 32 vCPUs (AMD EPYC)."]}